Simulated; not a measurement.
{"formula": "C4H12FeN10S4", "space_group": "P-1", "property": "spin–orbit splittings at the band edges", "method": {"name": "r²SCAN with spin–orbit coupling", "program": "dft", "known_error": "In our tests on 11 semiconductors with no atom heavier than tellurium, r²SCAN's split-off energies were typically 5% under the measured ones (in Carrier and Wei, arXiv:cond-mat/0403409), while its gaps are usually too narrow, and its spin splittings have had only one test against measurement (Sakano et al., arXiv:1205.3005)."}, "notes": ["The bands, and so the gap, were made self-consistent with spin–orbit coupling, with no atom moved.", "The crystal has an inversion, which with time reversal keeps every level twofold, so no band's spins are split.", "Coordinates of k are in the reciprocal axes of the conventional cell.", "The remaining notes are on the crystal's structure and ground state.", "In a crystal of molecules, the gap in r²SCAN+rVV10 was typically 35 to 45% narrower than by G₀W₀ in our tests."], "caution": "The crystal's structure or ground state is in some doubt; see the notes after the results.", "structure": {"cell": {"a": 5.164, "b": 7.783, "c": 8.396, "alpha": 78.96, "beta": 84.48, "gamma": 87.22}, "sites": [["Fe", "1a", 0, 0, 0], ["C", "2i", 0.1123, 0.8588, 0.6867], ["C", "2i", 0.3419, 0.6882, 0.1515], ["N", "2i", 0.0695, 0.6737, 0.5008], ["N", "2i", 0.093, 0.2207, 0.2293], ["N", "2i", 0.1986, 0.1728, 0.0818], ["N", "2i", 0.1951, 0.8102, 0.5458], ["N", "2i", 0.2143, 0.8103, 0.0965], ["H", "2i", -0.015, 0.7219, 0.3958], ["H", "2i", 0.1811, 0.3166, 0.2706], ["H", "2i", 0.2054, 0.58, 0.4784], ["H", "2i", 0.2126, 0.286, -0.0038], ["H", "2i", 0.3556, 0.864, 0.4787], ["H", "2i", 0.3851, 0.1269, 0.1006], ["S", "2i", 0.2612, 0.0185, 0.7558], ["S", "2i", 0.4682, 0.4748, 0.7725]], "relaxed_in": "r²SCAN+rVV10", "starting_structure": "a measured one from the Crystallography Open Database"}, "values": {"r²SCAN_gap_without_the_coupling_eV": 2.03, "r²SCAN_gap_with_the_coupling_eV": 2.03, "valence_top_at": "zone-boundary point k = (0, 0, 0.5)", "conduction_bottom_at": "near k = (0.42, 0.58, 0.42)", "valence_spin_splitting_meV": 0, "valence_spin_splitting_coefficient_α_eV_Å": 0, "conduction_spin_splitting_meV": 0, "conduction_spin_splitting_coefficient_α_eV_Å": 0}, "ground_state": {"method": "r²SCAN+rVV10", "program": "dft", "energy_above_hull_meV_per_atom": 222, "magnetic_order": "none"}, "notes_on_the_results": {"notes": ["Without the coupling, neither edge is a threefold level that lies clear of the other bands, so no split-off energy is given.", "The remaining notes are on the crystal's structure and ground state.", "Its volume ends 8% smaller than in the measured structure from which it began. The calculation leaves out thermal and zero-point expansion.", "An atom of Fe has a shortest bond of 1.90 Å, against 2.12 in the starting structure. So it may have ended in a lower spin state than the real crystal's, and then the structure, moments and gap aren't the real one's."]}, "run_times": {"this_property": ["r²SCAN single point (31 atoms, 36 k-points): 18 s on 4 vCPUs (Intel Xeon 6975P-C).", "r²SCAN single point (31 atoms, 120 k-points): 16 s on 16 vCPUs (Intel Xeon).", "r²SCAN single point with band energies, 3 runs (31 atoms, 36 k-points): from 5 s (bands at 30 k-points) to 15 s (bands at 135 k-points) on 16 vCPUs, summing to 30 s.", "r²SCAN+SOC single point with band energies (31 atoms, 36 k-points, with a search for the band edges over many further k-points): 13 s on 16 vCPUs (AMD EPYC).", "Together these used 17 vCPU-minutes."]}}